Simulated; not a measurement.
{"material": "amorphous Hf₅₈Si₄₂ oxide", "family": "amorphous high-κ oxides", "design": {"base": "Hf", "second": "Si", "second_percent": 42, "third": null, "third_percent": 0, "fourth": null, "fourth_percent": 0, "nitrogen": 0}, "nominal_atomic_percent": {"Hf": 19.33, "O": 66.67, "Si": 14.0}, "method": "One cell of this glass, which learned potentials quenched from the melt and DFT then relaxed. One cell's values scatter about the glass's. Springs kept the hot anions from pairing. So fast a quench leaves more disorder than a real glass has, and the composition may really crystallise or unmix. VASP then calculated the cells in r²SCAN+rVV10 at one k-point, without spin. A cell counts as relaxed if no force is over 0.15 eV/Å. A learned potential proposes how the ions follow a strain or a field, and directions in which it slides are pinned. That can leave one cell's modulus a fifth too high. The moduli are Voigt's averages, an upper bound. Neighbours are counted within 1.32 times the cation's usual distance to its three nearest anions, and their means are over the cations. The mean bond length averages each kind of bond's median. The formation energy is from the elements' crystals and molecules, whose runs had their own cutoff and k-meshes, with no correction. The electrons' responses are plain r²SCAN's. The spectrum is of independent electrons on a finer mesh, with the empty bands raised by HSE06's shift. Tauc's line is fitted where α is 30,000 to 200,000 per cm, and no gap is given where it ends well below the cells' lowest transitions. The index is at 633 nm, from ε∞ in a finite field, with that spectrum's dispersion.", "check_against_measurements": {"summary": "Against measurements on dense films and bulk glasses of oxides and oxynitrides, this method's mean error, and its root-mean-square error in a change, were: density 1% low and 5% (45 cases); Young's modulus 18% low and 21% (29 cases); index 1% high and 3% (34 cases); dielectric constant κ 3% low and 37% (76 cases); Tauc gap 13% low and 23% (31 cases, and 1 with no value). Over amorphous materials of all sorts, they were 1% high and 2% for 50 bond lengths, and 1% high and 13% for 53 coordination numbers. No formation energy or thermal conductivity was compared.", "properties": {"density": {"bar": "met", "least_change_taken_as_resolved": "12%"}, "Young's modulus": {"bar": "missed, with an error in a change of 21% (23% among films), against a bar of 11% and 64% for predicting no change", "least_change_taken_as_resolved": "26%"}, "refractive index": {"bar": "missed, with an error in a change of 4.1% among films, against a bar of 3.5% and 19% for predicting no change", "least_change_taken_as_resolved": "7%"}, "dielectric constant κ": {"bar": "missed, with an error in a change of 37% (45% among films), against a bar of 15% and 90% for predicting no change", "least_change_taken_as_resolved": "57%"}, "Tauc gap": {"bar": "missed, with an error in a change of 23%, against a bar of 9% and 39% for predicting no change", "least_change_taken_as_resolved": "26%"}, "mean bond length": {"bar": "missed, with an error in a change of 2.7% among films, against a bar of 2% and 22% for predicting no change", "least_change_taken_as_resolved": "4%"}, "mean coordination number": {"bar": "missed, with an error in a change of 13% (15% among films), against a bar of 10% and 69% for predicting no change", "least_change_taken_as_resolved": "17%"}}}, "atoms_in_the_cell": {"Hf": 20, "O": 68, "Si": 14}, "density_g_per_cm3": 6.087, "youngs_modulus_gpa": 97.922, "mean_coordination": 5.206, "mean_bond_length_angstrom": 1.936, "formation_energy_ev_per_atom": -3.356, "static_dielectric_constant": 10.583, "refractive_index": 1.808, "tauc_gap_ev": 5.738, "bulk_modulus_gpa": 84.308, "shear_modulus_gpa": 37.477, "electronic_dielectric_constant": 3.197, "hse06_gap_between_levels_at_gamma_ev": 5.607, "failures": [], "structure_from_the_learned_potential": {"cubic_cell_side_angstrom": 11.147, "positions_angstrom": {"Hf": [[1.4, 5.617, 10.675], [10.129, 3.031, 10.652], [3.2, 5.553, 7.772], [2.005, 2.316, 5.733], [4.29, 5.105, 0.721], [8.132, 4.054, 8.494], [10.808, 8.171, 10.72], [8.838, 7.908, 2.16], [0.101, 10.937, 9.122], [1.676, 3.734, 2.201], [3.941, 1.5, 2.527], [5.933, 7.017, 3.177], [5.851, 9.986, 6.768], [7.636, 5.992, 11.056], [9.977, 11.117, 0.822], [2.619, 8.88, 9.21], [6.024, 6.881, 8.346], [7.072, 1.707, 5.377], [8.272, 10.24, 3.924], [0.445, 8.541, 3.493]], "O": [[3.603, 3.309, 1.456], [9.695, 10.064, 10.328], [0.998, 2.869, 7.389], [4.116, 1.981, 8.462], [6.376, 0.377, 9.881], [6.249, 7.601, 10.195], [9.71, 8.673, 3.968], [8.779, 9.952, 1.934], [3.889, 10.946, 3.635], [7.706, 5.942, 8.97], [5.187, 4.912, 7.895], [4.031, 7.316, 8.518], [6.237, 9.615, 0.679], [7.197, 3.23, 1.86], [10.927, 1.238, 10.502], [3.389, 3.739, 6.814], [2.205, 0.93, 1.565], [7.564, 6.34, 1.978], [4.479, 8.89, 5.871], [8.513, 2.01, 9.281], [1.767, 7.569, 10.574], [6.628, 10.85, 5.048], [2.264, 8.908, 4.669], [4.407, 8.235, 3.387], [9.292, 5.612, 4.432], [10.69, 6.225, 10.396], [10.516, 0.503, 7.516], [5.12, 0.824, 1.084], [7.702, 0.752, 0.816], [3.032, 6.605, 6.077], [5.979, 4.932, 10.989], [3.307, 5.151, 10.079], [9.604, 2.101, 1.379], [6.383, 2.885, 8.577], [6.969, 0.608, 7.386], [2.276, 9.396, 2.294], [10.193, 3.952, 8.656], [4.014, 9.138, 10.639], [0.461, 8.981, 9.018], [0.601, 3.779, 0.405], [8.052, 4.764, 6.659], [0.504, 6.809, 4.377], [1.285, 5.259, 8.468], [4.974, 7.159, 1.151], [2.199, 8.788, 7.264], [4.438, 10.478, 8.093], [0.105, 10.701, 2.504], [0.247, 1.55, 5.22], [5.613, 2.655, 6.228], [0.392, 4.344, 3.611], [10.92, 7.909, 1.724], [0.817, 10.164, 0.208], [8.054, 1.175, 3.393], [2.561, 2.643, 3.775], [7.332, 3.818, 4.356], [2.891, 0.778, 6.505], [7.215, 8.541, 3.37], [8.567, 4.255, 10.687], [9.464, 10.884, 5.309], [11.09, 4.951, 6.212], [6.764, 8.403, 7.397], [2.195, 11.101, 8.995], [2.239, 5.508, 1.469], [5.512, 2.318, 3.604], [8.88, 2.133, 6.115], [6.71, 6.265, 4.887], [8.815, 7.721, 0.172], [5.346, 4.964, 2.765]], "Si": [[5.276, 8.406, 0.108], [1.479, 10.669, 1.6], [10.91, 5.408, 4.653], [7.082, 1.373, 8.824], [3.405, 9.44, 3.541], [7.873, 5.191, 5.134], [0.285, 4.254, 7.633], [8.081, 1.895, 1.936], [6.246, 3.673, 3.119], [3.018, 8.226, 6.041], [10.106, 1.028, 6.041], [3.398, 0.579, 8.038], [6.274, 0.056, 0.318], [4.882, 3.204, 7.564]]}}, "structure_relaxed_by_dft": {"cubic_cell_side_angstrom": 11.128, "positions_angstrom": {"Hf": [[1.408, 5.582, 10.648], [10.118, 3.016, 10.613], [3.231, 5.492, 7.774], [2.007, 2.308, 5.715], [4.293, 5.076, 0.713], [8.154, 3.987, 8.4], [10.792, 8.136, 10.72], [8.838, 7.89, 2.189], [0.123, 10.888, 9.133], [1.667, 3.721, 2.184], [3.932, 1.508, 2.53], [5.913, 7.011, 3.14], [5.862, 9.926, 6.725], [7.659, 5.944, 11.018], [9.923, 11.108, 0.814], [2.631, 8.821, 9.177], [6.075, 6.826, 8.292], [7.201, 1.64, 5.43], [8.216, 10.249, 3.905], [0.458, 8.585, 3.501]], "O": [[3.601, 3.295, 1.456], [9.679, 10.024, 10.315], [1.012, 2.911, 7.357], [4.123, 1.945, 8.446], [6.359, 0.335, 9.861], [6.269, 7.55, 10.15], [9.724, 8.829, 4.037], [8.751, 9.933, 1.935], [3.822, 10.966, 3.672], [7.727, 5.876, 8.953], [5.218, 4.846, 7.856], [4.064, 7.251, 8.485], [6.246, 9.559, 0.676], [7.168, 3.265, 1.86], [10.911, 1.217, 10.487], [3.418, 3.677, 6.767], [2.166, 0.981, 1.555], [7.539, 6.338, 1.968], [4.511, 8.774, 5.85], [8.539, 1.947, 9.287], [1.768, 7.536, 10.57], [6.541, 10.812, 5.004], [2.287, 8.858, 4.654], [4.427, 8.288, 3.305], [9.243, 5.657, 4.385], [10.655, 6.178, 10.418], [10.533, 0.484, 7.511], [5.081, 0.767, 1.089], [7.664, 0.75, 0.816], [3.012, 6.525, 6.062], [5.98, 4.914, 10.957], [3.307, 5.103, 10.034], [9.57, 2.108, 1.355], [6.41, 2.821, 8.548], [7.025, 0.537, 7.38], [2.246, 9.419, 2.296], [10.197, 3.953, 8.642], [4.034, 9.101, 10.587], [0.474, 8.934, 9.013], [0.622, 3.755, 0.385], [8.003, 4.899, 6.655], [0.468, 6.841, 4.358], [1.283, 5.294, 8.435], [4.959, 7.123, 1.123], [2.216, 8.739, 7.235], [4.442, 10.425, 8.04], [0.082, 10.722, 2.497], [0.181, 1.61, 5.235], [5.665, 2.552, 6.207], [0.361, 4.369, 3.574], [10.901, 7.912, 1.752], [0.803, 10.14, 0.207], [8.001, 1.205, 3.362], [2.534, 2.633, 3.764], [7.323, 3.814, 4.374], [2.843, 0.75, 6.502], [7.227, 8.52, 3.381], [8.533, 4.185, 10.644], [9.078, 0.115, 5.4], [11.028, 4.976, 6.185], [6.812, 8.37, 7.373], [2.212, 11.042, 8.997], [2.249, 5.49, 1.451], [5.471, 2.325, 3.585], [8.884, 2.376, 6.393], [6.645, 6.271, 4.857], [8.808, 7.7, 0.207], [5.323, 4.968, 2.767]], "Si": [[5.292, 8.356, 0.076], [1.458, 10.69, 1.587], [10.863, 5.432, 4.624], [7.11, 1.314, 8.818], [3.395, 9.448, 3.526], [7.833, 5.223, 5.111], [0.282, 4.293, 7.601], [8.04, 1.924, 1.908], [6.222, 3.674, 3.142], [3.033, 8.147, 6.017], [10.046, 1.196, 6.152], [3.399, 0.546, 8.022], [6.248, 0.023, 0.319], [4.914, 3.141, 7.523]]}}, "run_times": ["melt and quench on the learned potential PET-MAD-S 1.6 (with VASP's single points, to correct its pressure), 6 runs (99 to 102 atoms): 7,219 to 8,177 s each on 4 vCPUs (AMD EPYC).", "r²SCAN+rVV10 relaxation in VASP, 6 runs (99 to 102 atoms): 384 to 1,241 s each on 16 vCPUs (AMD EPYC).", "r²SCAN response to a field in VASP, 4 runs (99 to 102 atoms): 1,380 to 2,204 s each on 16 vCPUs (AMD EPYC).", "r²SCAN+rVV10 force constants in VASP, 4 runs (99 to 102 atoms): 424 to 633 s each on 16 vCPUs (AMD EPYC, Intel Xeon).", "r²SCAN+rVV10 elastic constants in VASP, 5 runs (99 to 102 atoms): 773 to 1,359 s each on 16 vCPUs (AMD EPYC).", "HSE06 levels in VASP, 4 runs (99 to 102 atoms): 130 to 194 s each on 16 vCPUs (AMD EPYC, Intel Xeon).", "r²SCAN optical spectrum in VASP, 4 runs (99 to 102 atoms): 411 to 626 s each on 16 vCPUs (AMD EPYC, Intel Xeon).", "r²SCAN+rVV10 elastic constants in VASP, with no result: 1,247 s on 16 vCPUs (AMD EPYC)."]}